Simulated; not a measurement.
{"formula": "Bi2O3", "space_group": "P2_1/c", "property": "electric field gradients and quadrupole couplings", "method": {"name": "r²SCAN", "program": "dft", "known_error": "In our tests on 74 crystals, 83 quadrupole couplings of various elements lay typically 10% from the measured ones, and within 25% four times in five, though small ones can be far off."}, "notes": ["The gradients are for atoms at rest. Vzz is the tensor's principal value of largest size. A coupling is the size of eQVzz/h, for the isotope's tabulated quadrupole moment Q (Stone, IAEA, INDC(NDS)-0833, 2021, and for Bi arXiv:2503.19488). A site's number counts its element's sites in the structure's order. The gradients are calculated with harder PAW data than usual, which can change the gradients at elements other than Bi by about a tenth.", "Spin–orbit coupling is left out, which can move the gradients at and beside Bi. In our tests it moved some heavy elements' by next to nothing, and Bi's in Bi₂Se₃ by over half.", "The remaining notes are on the crystal's structure and ground state.", "With spin–orbit coupling a gap in r²SCAN is usually too narrow, so it needn't be nearer the real one than the gap without."], "caution": "Some of these results are doubtful; see the notes after them.", "structure": {"cell": {"a": 5.87, "b": 8.222, "c": 7.514, "beta": 112.94}, "sites": [["Bi", "4e", 0.0239, 0.1821, 0.3623], ["Bi", "4e", 0.4589, 0.5419, 0.723], ["O", "4e", 0.232, 0.5288, 0.9911], ["O", "4e", 0.2652, 0.5478, 0.3731], ["O", "4e", 0.277, 0.1963, 0.2084]], "relaxed_in": "r²SCAN", "starting_structure": "a measured one from the Crystallography Open Database"}, "values": {"sites": {"Bi1": {"Vzz_1e21_V_per_m2": -51.6, "asymmetry": 0.1, "Vzz_axis": "at 24° to its shortest bond (to O)", "isotope": "209Bi", "quadrupole_coupling_size_MHz": 526, "highest_NQR_line_MHz": 87.6}, "Bi2": {"Vzz_1e21_V_per_m2": -44.7, "asymmetry": 0.36, "Vzz_axis": "at 28° to its shortest bond (to O)", "isotope": "209Bi", "quadrupole_coupling_size_MHz": 456, "highest_NQR_line_MHz": 75.2}, "O1": {"Vzz_1e21_V_per_m2": 5.65, "asymmetry": 0.95, "isotope": "17O", "quadrupole_coupling_size_MHz": 3.5, "highest_NQR_line_MHz": 0.933}, "O2": {"Vzz_1e21_V_per_m2": -6.43, "asymmetry": 0.67, "isotope": "17O", "quadrupole_coupling_size_MHz": 3.98, "highest_NQR_line_MHz": 1.11}, "O3": {"Vzz_1e21_V_per_m2": -4.66, "asymmetry": 0.85, "isotope": "17O", "quadrupole_coupling_size_MHz": 2.89, "highest_NQR_line_MHz": 0.782}}}, "ground_state": {"method": "r²SCAN", "program": "dft", "energy_above_hull_meV_per_atom": 0, "magnetic_order": "none"}, "notes_on_the_results": {"notes": ["By Löwdin's projections, Bi1's p orbital along the axis of Vzz holds 0.69 electrons, and the two across it 0.54 each on average; Bi2's p orbital along the axis of Vzz holds 0.66 electrons, and the two across it 0.54 each on average. These counts move charge from anions to cations, so they compare only between sites with like neighbours, and to about 0.03 electron. So small an imbalance says little about the gradient.", "Where the asymmetry is near 1, Vzz's sign and axis say little.", "The remaining notes are on the crystal's structure and ground state.", "Without spin–orbit coupling, a wide gap in r²SCAN of an oxide of Bi is typically within about 10% of the measured edge of absorption."]}, "run_times": {"this_property": ["r²SCAN single point with electric field gradients (20 atoms, 120 k-points, 800 eV cutoff): 12 s on 16 vCPUs (AMD EPYC).", "r²SCAN single point (20 atoms, 120 k-points): 18 s on 16 vCPUs (AMD EPYC).", "Together these used 8.0 vCPU-minutes."]}}